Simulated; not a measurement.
{"formula": "GaAsO4", "space_group": "C222_1", "property": "piezoelectric response", "method": {"name": "r²SCAN, from the Berry phases and stresses of strained cells, the Born charges and the vibrations at Γ, at 0 K", "program": "dft", "known_error": "In our tests of r²SCAN on three crystals like wurtzite, d₃₃ was 2 to 20% from the measured one, and a soft crystal's coefficients, or those whose electrons' and atoms' parts largely cancel, can be much further off."}, "notes": ["The coefficients are the independent ones of one domain, in Voigt's notation, with x along a and y in the plane of a and b. e is for a held strain, and d for a free crystal.", "The remaining notes are on the crystal's structure and ground state.", "A real form can lie above another if it is made at high pressure or temperature. DFT can also misrank two forms, as r²SCAN puts rutile above anatase, and hcp Co above bcc.", "The gap in r²SCAN is typically 20 to 30% too narrow, by our tests."], "caution": "The crystal's structure or ground state is in some doubt; see the notes after the results.", "values": {"largest_longitudinal_e_C_per_m2": 0.17, "largest_longitudinal_d_pC_per_N": 2.4, "largest_shear_d_pC_per_N": 5.7, "size_of_hydrostatic_d_pC_per_N": 0.0, "largest_longitudinal_g_mV_m_per_N": 50.5, "largest_thickness_coupling_k2_percent": 1.2, "largest_shear_thickness_coupling_k2_percent": 2.2, "largest_clamped_film_e31f_C_per_m2": 0.22, "largest_harvesting_figure_GPa": 0.9, "e_C_per_m2": {"e14": -0.22, "e25": -0.2, "e36": -0.03}, "d_pC_per_N": {"d14": -5.7, "d25": -5.1, "d36": -1.7}, "elastic_constants_GPa": {"C11": 31.0, "C12": 13.7, "C13": 8.6, "C22": 33.2, "C23": 10.6, "C33": 37.6, "C44": 38.1, "C55": 38.1, "C66": 19.8}}, "structure": {"cell": {"a": 7.045, "b": 7.067, "c": 7.144}, "sites": [["Ga", "4a", 0.1755, 0, 0], ["As", "4b", 0, 0.3291, 0.25], ["O", "8c", 0.0215, 0.2025, 0.0515], ["O", "8c", 0.1922, 0.4671, 0.282]], "relaxed_in": "r²SCAN", "starting_structure": "a calculated one from the Materials Project"}, "ground_state": {"method": "r²SCAN", "program": "dft", "energy_above_hull_meV_per_atom": 13, "magnetic_order": "none"}, "notes_on_the_results": {"notes": ["The longitudinal e is largest in size along (x, y, z) = (0.58, 0.58, 0.58), at −0.17 C/m². Of that, +0.05 comes from the electrons with the atoms held, and −0.22 from the atoms' shifts, to which the vibration at 231 cm⁻¹ (56% O and 42% Ga, by kinetic energy) gives −0.18.", "A plate's most nearly longitudinal thickness vibration has a coupling k² of up to 1.2%, with the plate's normal along (x, y, z) = (0.65, 0.65, 0.38). Along it, the static permittivity with the cell held is 5.5, and the stiffness against stretching is 53 GPa. A shear thickness vibration's k² is up to 2.2%, with the normal along (x, y, z) = (0.71, 0.71, 0.00). Its motion is along (x, y, z) = (0.00, 0.00, 1.00), with an e of 0.21 C/m² in size and a stiffness at zero field of 38.1 GPa. The static permittivity along that normal is 5.6.", "In a film that its substrate holds in the plane, the transverse coefficient e₃₁,f, which is the charge on its faces for a stretch in the plane, is up to 0.22 C/m² in size, with the film's normal along a. With that normal, e₃₁,f is −0.22 C/m² for a stretch along (x, y, z) = (0.00, 0.71, 0.71), against +0.22 for one across that. Of the −0.22, −0.02 comes from the electrons with the atoms held, and −0.20 from the atoms' shifts, to which the vibration at 265 cm⁻¹ (43% O, 32% Ga and 24% As, by kinetic energy) gives −0.33. The harvesting figure e₃₁,f²/ε is up to 0.9 GPa, with the normal along a, where the film's relative permittivity is 5.6.", "In size, the largest longitudinal d is 2.4 pC/N, along (x, y, z) = (0.58, 0.58, 0.58). The largest voltage coefficient g of a plate with electrodes on its faces, which is d over the free crystal's permittivity, both along its normal, is 50.5 mV m/N, along (x, y, z) = (0.56, 0.56, 0.61). The largest shear coefficient of any cut is 5.7 pC/N in size, with the field along a, and the shear in the plane normal to the field. The crystal isn't polar, so an equal pressure on all sides gives no polarisation.", "The remaining notes are on the crystal's structure and ground state.", "The crystal lies 13 meV per atom above another structure of this formula, a measured one (COD 1518033) in space group P3_121."]}, "run_times": {"this_property": ["r²SCAN DFPT Γ-point phonons, permittivity and Born charges with their ground state (12 atoms, 72 k-points, further k-points of its own for the field's response): 74 s on 16 vCPUs (Intel Xeon).", "r²SCAN single point with Berry-phase polarisation, 7 runs (12 atoms, 100 k-points): 30 to 43 s each on 4 vCPUs (AMD EPYC), summing to 4.4 min.", "Together these used 37 vCPU-minutes."]}}